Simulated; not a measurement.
{"formula": "LiNiPaS3", "space_group": "P2_1/m", "property": "spin–orbit splittings at the band edges", "method": {"name": "r²SCAN with spin–orbit coupling", "program": "dft", "known_error": "In our tests on 11 semiconductors with no atom heavier than tellurium, r²SCAN's split-off energies were typically 5% under the measured ones (in Carrier and Wei, arXiv:cond-mat/0403409), while its gaps are usually too narrow, and its spin splittings have had only one test against measurement (Sakano et al., arXiv:1205.3005)."}, "notes": ["The bands, and so the gap, were made self-consistent with spin–orbit coupling, with no atom moved.", "The crystal has an inversion, which with time reversal keeps every level twofold, so no band's spins are split.", "Coordinates of k are in the reciprocal axes of the conventional cell.", "The remaining notes are on the crystal's structure and ground state.", "Few compounds of Pa have been made, so a missing competing phase is likelier than usual.", "The ground state's two gaps alone don't show whether spin–orbit coupling has inverted the bands.", "With spin–orbit coupling a gap in r²SCAN is usually too narrow, unless the bands are inverted, so it needn't be nearer the real one than the gap without."], "caution": "Some of these results are doubtful; see the notes after them.", "structure": {"cell": {"a": 7.486, "b": 3.723, "c": 7.992, "beta": 102.1}, "sites": [["Li", "2e", 0.1448, 0.25, 0.1585], ["Ni", "2e", 0.5904, 0.25, 0.586], ["Pa", "2e", 0.6778, 0.25, 0.2492], ["S", "2e", 0.0953, 0.25, 0.838], ["S", "2e", 0.2717, 0.25, 0.4872], ["S", "2e", 0.5879, 0.25, 0.8643]], "relaxed_in": "r²SCAN", "starting_structure": "a calculated one from the Alexandria database"}, "values": {"r²SCAN_gap_without_the_coupling_eV": 0.2, "r²SCAN_gap_with_the_coupling_eV": 0.07, "valence_top_at": "Γ", "conduction_bottom_at": "near k = (0, 0.37, 0.5)", "valence_spin_splitting_meV": 0, "valence_spin_splitting_coefficient_α_eV_Å": 0, "conduction_spin_splitting_meV": 0, "conduction_spin_splitting_coefficient_α_eV_Å": 0}, "ground_state": {"method": "r²SCAN", "program": "dft", "energy_above_hull_meV_per_atom": 35, "magnetic_order": "none"}, "notes_on_the_results": {"notes": ["In so narrow a gap the coupling may have inverted the bands, which this calculation doesn't check.", "Without the coupling, neither edge is a threefold level that lies clear of the other bands, so no split-off energy is given.", "The remaining notes are on the crystal's structure and ground state.", "In r²SCAN, a gap as narrow as this crystal's is often half the real one, or less."]}, "run_times": {"this_property": ["r²SCAN+SOC single point with band energies (12 atoms, 72 k-points, with a search for the band edges over many further k-points): 19 s on 16 vCPUs (Intel Xeon)."]}}